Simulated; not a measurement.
{"formula": "Sc2Nb", "space_group": "C2/m", "property": "optical response and colour of a metal", "method": {"name": "r²SCAN", "program": "dft", "known_error": "In our tests on 21 metals, its reflectance near 633 nm missed the measured one by 4 percentage points in the median, but by 19 to 28 in copper, TiN and AuAl₂, and in an earlier test by 38 in VN."}, "notes": ["The spectrum is that of independent particles, without local fields or spin–orbit coupling. The free electrons' damping isn't calculated, but taken as 0.1 eV. The transitions between bands are smeared by 0.1 eV, and their lifetimes, which would smooth peaks and dips, are left out.", "A reflectance is a flat surface's at normal incidence, and the colour is that of its mirror reflection in daylight. They and ε are means over polarisations. The film is free-standing and has that mean ε, and the sunlight is AM1.5G. The sphere is far smaller than the wavelength, and a value for a range is a mean over photon energy.", "The lowest plasmon is taken as the first energy at which ε₁ rises through zero with an ε₂ under 2, or under 5 if that zero is sharp. The strongest peak of energy loss can lie far higher. Over 8 eV ε₁ often grazes zero, so the plasmon can be many eV wide, and another zero could have counted. Its energy hasn't been tested against measurement."], "structure": {"cell": {"a": 11.665, "b": 3.088, "c": 8.626, "beta": 122.25}, "sites": [["Sc", "4i", 0.1153, 0, 0.3412], ["Sc", "4i", 0.3555, 0, 0.9766], ["Nb", "4i", 0.3832, 0, 0.3397]], "relaxed_in": "r²SCAN", "starting_structure": "a calculated one from the Open Quantum Materials Database"}, "values": {"unscreened_plasma_energy_of_free_electrons_eV": 2.43, "least_unscreened_plasma_energy_over_polarisations_eV": 1.95, "polarisation_of_plasmon_and_onset": "in the direction in which the crystal conducts best", "lowest_plasmon_eV": 14.76, "interband_onset_eV": null, "reflectance_percent": {"450 nm": 58, "550 nm": 60, "633 nm": 60, "650 nm": 60}, "permittivity_at_633_nm": {"ε1": -0.81, "ε2": 30}, "interband_ε2": {"0.5 eV": 53, "0.75 eV": 41, "1 eV": 38, "1.25 eV": 34, "1.5 eV": 33, "2 eV": 29, "3 eV": 15, "5 eV": 6.5}, "plasmonic_quality_−ε1/ε2_at_633_nm": 0.03, "colour_CIELAB": {"L*": 82, "a*": -1, "b*": 2, "C*": 3}, "sunlight_absorbed_by_an_opaque_piece_percent": 40, "daylight_through_a_10_nm_film_percent": 17, "width_of_hyperbolic_range_eV": 0.0, "absorption_of_a_small_sphere_in_water_um2_per_um3": {"400 to 700 nm": 13, "700 to 1350 nm": 3.8}, "mean_interband_ε2_from_800_to_2500_nm": 39}, "ground_state": {"method": "r²SCAN", "program": "dft", "energy_above_hull_meV_per_atom": 80, "magnetic_order": "none"}, "notes_on_the_results": {"notes": ["The free electrons' plasma energy is 2.43 eV (3.2 along b, 2.0 at 6° from c and 1.9 nearly perpendicular to the bc plane). The plasmon is given for light polarised in the direction in which the crystal conducts best. That polarisation's ε₁ first rises through zero at 0.64 eV, but with an ε₂ of 33 that is too damped to count as a plasmon. The lowest zero that is sharp, or has little loss, is the plasmon at 14.76 eV.", "Up to 8 eV, the mean ε₂ of the transitions between bands has a local peak of 4.3 at 7.2 eV. For light polarised in the direction in which the crystal conducts best, the ε₂ of the transitions between bands is already over 1 at 0.3 eV, the lowest energy that is looked at, so no onset is given. A clear window, in which it stays under 1 just above the plasmon, is looked for only where the plasmon lies under 5 eV.", "At 633 nm, by axis, ε is −2.7 + 25i along b, −1.9 + 36i at 44° from c and 2.2 + 28i at 12° from a. Depending on the polarisation, the reflectance runs from 58 to 64%, a contrast of 6 points.", "The absorption of a small sphere of it in water has no strong, clear peak between 0.5 and 5 eV, but rises to 81 μm² per μm³ by 5 eV. The sphere's plasmon needs ε₁ near −3.5 and a small ε₂.", "From 0.3 eV, the lowest energy that is looked at, to 0.64 eV, ε₁ is negative for one polarisation and positive for another, and that is the widest of several such stretches. But to count as hyperbolic it has to be larger in size than ε₂ in both, and no such range is 0.05 eV wide. Within that stretch it comes nearest at 0.31 eV, where ε is −54 + 91i along b and 36 + 61i nearly perpendicular to the ab plane."]}, "run_times": {"this_property": ["r²SCAN single point with independent-particle optics (6 atoms, 480 k-points, 240-point k-mesh for the optics, 104 bands, k·p interpolation between the k-points): 66 s on 4 vCPUs (AMD EPYC)."]}}